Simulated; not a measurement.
{"formula": "Ag3Au3In2", "space_group": "Pmmm", "property": "optical response and colour of a metal", "method": {"name": "r²SCAN", "program": "dft", "known_error": "In our tests on 21 metals, its reflectance near 633 nm missed the measured one by 4 percentage points in the median, but by 19 to 28 in copper, TiN and AuAl₂, and in an earlier test by 38 in VN."}, "notes": ["The spectrum is that of independent particles, without local fields or spin–orbit coupling. The free electrons' damping isn't calculated, but taken as 0.1 eV. The transitions between bands are smeared by 0.1 eV, and their lifetimes, which would smooth peaks and dips, are left out.", "A reflectance is a flat surface's at normal incidence, and the colour is that of its mirror reflection in daylight. They and ε are means over polarisations. The film is free-standing and has that mean ε, and the sunlight is AM1.5G. The sphere is far smaller than the wavelength, and a value for a range is a mean over photon energy.", "r²SCAN puts the filled d bands of Ag and Au too high, so any transitions from them begin too low, in a true metal by some tenths of an eV.", "The lowest plasmon is taken as the first energy at which ε₁ rises through zero with an ε₂ under 2, or under 5 if that zero is sharp."], "structure": {"cell": {"a": 4.21, "b": 4.323, "c": 8.078}, "sites": [["Ag", "1a", 0, 0, 0], ["Ag", "2s", 0.5, 0, 0.248], ["Au", "1c", 0, 0, 0.5], ["Au", "1f", 0.5, 0.5, 0], ["Au", "1h", 0.5, 0.5, 0.5], ["In", "2r", 0, 0.5, 0.2521]], "relaxed_in": "r²SCAN", "starting_structure": "a calculated one from the Alexandria database"}, "values": {"unscreened_plasma_energy_of_free_electrons_eV": 7.85, "least_unscreened_plasma_energy_over_polarisations_eV": 7.69, "polarisation_of_plasmon_and_onset": "none, as they are those of the mean ε", "lowest_plasmon_eV": null, "interband_onset_eV": null, "reflectance_percent": {"450 nm": 73, "550 nm": 79, "633 nm": 81, "650 nm": 81}, "permittivity_at_633_nm": {"ε1": -20, "ε2": 12}, "interband_ε2": {"0.5 eV": 68, "0.75 eV": 29, "1 eV": 19, "1.25 eV": 21, "1.5 eV": 16, "2 eV": 11, "3 eV": 4.5, "5 eV": 3.9}, "plasmonic_quality_−ε1/ε2_at_633_nm": 1.7, "colour_CIELAB": {"L*": 91, "a*": 0, "b*": 5, "C*": 5}, "sunlight_absorbed_by_an_opaque_piece_percent": 18, "daylight_through_a_10_nm_film_percent": 31, "width_of_hyperbolic_range_eV": 0.0, "absorption_of_a_small_sphere_in_water_um2_per_um3": {"400 to 700 nm": 20, "700 to 1350 nm": 2.3}, "mean_interband_ε2_from_800_to_2500_nm": 27}, "ground_state": {"method": "r²SCAN", "program": "dft", "energy_above_hull_meV_per_atom": 41, "magnetic_order": "none"}, "notes_on_the_results": {"notes": ["The free electrons' plasma energy is 7.85 eV (7.9 along a, 7.7 along b and 7.9 along c). The mean ε₁ first rises through zero at 8.45 eV, but with an ε₂ of 2.5 that is too damped to count as a plasmon. With such a loss a zero counts only if its width is under a fifth of its energy, and this one's width is more than that energy. The mean ε has no plasmon up to 22 eV.", "The mean ε₂ of the transitions between bands is already over 1 at 0.3 eV, the lowest energy that is looked at, so no onset is given.", "At 633 nm, depending on the polarisation, it reflects 81% along a, 79% along b and 82% along c, a contrast of 3 points.", "The absorption of a small sphere of it in water has no strong, clear peak between 0.5 and 5 eV, but rises to 100 μm² per μm³ by 5 eV. The sphere's plasmon needs ε₁ near −3.5 and a small ε₂."]}, "run_times": {"this_property": ["r²SCAN single point with independent-particle optics (8 atoms, 392 k-points, 196-point k-mesh for the optics, 116 bands, k·p interpolation between the k-points): 84 s on 4 vCPUs (AMD EPYC)."]}}